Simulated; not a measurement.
{"formula": "PtSnTe", "space_group": "Pca2_1", "property": "effective masses", "method": {"name": "HSE06 with spin–orbit coupling and without phonons, as the bare bands' conductivity masses, averaged over each edge's carriers at 300 K", "program": "dft"}, "notes": ["Coordinates of k are in the reciprocal axes of the conventional cell."], "caution": "Some of these results are doubtful; see the notes after them.", "structure": {"cell": {"a": 6.542, "b": 6.567, "c": 6.528}, "sites": [["Pt", "4a", 0.0043, 0.2452, 0], ["Sn", "4a", 0.1286, 0.1189, 0.37], ["Te", "4a", 0.1247, 0.6287, 0.1229]], "relaxed_in": "r²SCAN", "starting_structure": "a calculated one from the Materials Cloud three-dimensional crystals database, as copied in the data set Massive Atomic Diversity"}, "values": {"electron_mass_mₑ": 0.42, "electron_mass_in_the_lightest_direction_mₑ": 0.29, "electron_mass_in_the_heaviest_direction_mₑ": 0.76, "electron_density_of_states_mass_mₑ": 0.46, "effective_density_of_conduction_states_at_300_K_per_cm3": 7.8e+18, "hole_mass_mₑ": 0.27, "hole_mass_in_the_lightest_direction_mₑ": 0.19, "hole_mass_in_the_heaviest_direction_mₑ": 0.42, "hole_density_of_states_mass_mₑ": 0.66, "effective_density_of_valence_states_at_300_K_per_cm3": 1.4e+19}, "ground_state": {"method": "r²SCAN", "program": "dft", "energy_above_hull_meV_per_atom": 0, "magnetic_order": "none"}, "notes_on_the_results": {"notes": ["Electrons at 300 K, from the DFT code's levels in HSE06, with spin–orbit coupling. The sums are on a k-mesh of 23,120 points, calculated only where there are carriers. HSE06's levels were found at 79 distinct points, and give a gap of 0.17 eV. The electrons lie in one valley that takes in k = (0, 0.07, 0) and the points equivalent to it. Another minimum is 0.21 eV further from the gap, in valleys near k = (0.43, 0.5, 0.41). At the edge the first two levels, usually one band's two spins, lie 0.03 eV apart. The density-of-states mass allows for that, and the distance to the next band is taken from their mean.", "Over all their valleys, the conductivity mass is 0.29 mₑ along a, 0.40 along c and 0.76 along b, with a harmonic mean of 0.42. The density-of-states mass is 0.46 mₑ, and so the complexity factor is 1.2, which is that mass over the conductivity mass's harmonic mean in all three directions, both unrounded, to the power 3/2. Among the calculated states within 0.1 eV of the edge, the next band lies at least 0.18 eV higher at the same wavevector. At the centre of the edge's valley, the two are 0.30 eV apart.", "By our limits, HSE06 was made self-consistent on a thinned k-mesh here. In our tests such a mesh left light masses up to 7% off where the direct gap was under 0.8 eV.", "The least direct gap is only 0.32 eV. Light masses often go nearly as that gap, and then share HSE06's error in it. Their mean at 300 K can be well above the mass at the edge itself.", "Holes at 300 K, from the DFT code's levels in HSE06, with spin–orbit coupling. The sums are on a k-mesh of 17,920 points, calculated only where there are carriers. HSE06's levels were found at 996 distinct points, and give a gap of 0.16 eV. Of the holes, 36% lie in two valleys near k = (0, 0.25, 0), 43% in four valleys near k = (0.31, 0.31, 0), 0.01 eV further from the gap and 18% in two valleys near k = (0.22, 0, 0), 0.01 eV further from the gap. At the edge the first two levels, usually one band's two spins, lie 0.16 eV apart. The density-of-states mass allows for that, and the distance to the next band is taken from their mean.", "Over all their valleys, the conductivity mass is 0.19 mₑ along b, 0.31 along a and 0.42 along c, with a harmonic mean of 0.27. The density-of-states mass is 0.66 mₑ, and so the complexity factor is 3.8, which is that mass over the conductivity mass's harmonic mean in all three directions, both unrounded, to the power 3/2. Among the calculated states within 0.1 eV of the edge and the valleys within 0.2 eV, the next band lies at least 0.35 eV lower at the same wavevector. At the centre of the edge's valley, the two are 0.71 eV apart.", "HSE06 can misplace one valley against another by 0.1 eV. The assured values, the least that such an error leaves, are 0.29 mₑ for the density-of-states mass and 1.1 for the complexity factor, with no valley beyond 0.2 eV moved towards the edge. Within such an error, in any valley, the conductivity mass is about 0.25 to 0.32 mₑ as the harmonic mean, 0.17 to 0.21 in the lightest direction and 0.39 to 0.65 in the heaviest.", "The least direct gap is only 0.30 eV. Light masses often go nearly as that gap, and then share HSE06's error in it. Their mean at 300 K can be well above the mass at the edge itself.", "The remaining notes are on the crystal's structure and ground state.", "Without spin–orbit coupling, a narrow gap in r²SCAN of a compound of Sb, Te, Hg or Tl can be too wide as well as too narrow."], "on_the_method": {"known_error": "We have no test on so narrow a gap, and in our tests on 15 crystals without moments and with gaps over 1 eV, HSE06's electron masses were typically 10% from the measured ones, while holes' are less sure."}}, "run_times": {"this_property": ["HSE06 single point with band energies, 3 runs (12 atoms, 54 k-points): from 71 s (bands at 9 k-points) to 82 s (bands at 6 k-points) on 16 vCPUs (AMD EPYC), summing to 3.8 min.", "HSE06 single point (12 atoms, 54 k-points): 73 s on 16 vCPUs (AMD EPYC).", "r²SCAN single point with band energies, 2 runs (12 atoms, 3×3×3 k-mesh, bands at 61 k-points): 50 s each on 4 vCPUs (AMD EPYC).", "r²SCAN+SOC single point with band energies, 23 runs (12 atoms, 3×3×3 k-mesh): from 17 s (bands at 1 k-point) to 53 s (bands at 32 k-points) on 32 vCPUs (AMD EPYC), summing to 13 min.", "HSE06+SOC single point with band energies, 142 runs (12 atoms, 36 k-points): from 3.9 min to 13 min (both of those: bands at 8 k-points) on 32 vCPUs (AMD EPYC), summing to 14 h.", "Together these used 445 vCPU-hours."]}}